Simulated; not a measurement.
{"material": "amorphous SiO₂/largely crystalline HfO₂ with an oxide layer of 75% Dy and 25% Sr", "family": "dipole layers between amorphous silica and largely crystalline hafnia", "design": {"dopant": "Dy", "codopant": "Sr", "share": 25}, "added_cations_1e14_per_cm2": {"Dy": 5.44, "Sr": 1.81}, "method": "Learned potentials made this structure. NEP89 quenched the two films, and PET-MAD relaxed them, and then, with every mass set to 25 u, melted the middle of the stack at 5000 K, held it at 3200 K for 4.5 ps, cooled it to 1400 K in 9 ps and then to 100 K, and relaxed it. r²SCAN in our DFT code at 500 eV (PAW, Γ point, dipole correction) then relaxed it for up to 12 steps, towards 0.12 eV/Å. Atoms tagged 0 stayed where the potentials put them, and those tagged 2 moved as one body. The undoped stacks' and crystalline oxides' values were calculated beforehand in our DFT code, with the same PAW files. A threshold shift is the vacuum step of a blank, which is the same stack with a layer of HfO₂, less this stack's. The learned potential is poor for open 4f shells, so it melted Y in place of Dy, and only the DFT relaxation tells the two apart. There Dy is trivalent, with its 4f electrons held in the core, so their levels are left out of the gap.", "check_against_measurements": "This method missed its check: for six elements, differences between mean shifts were 0.32 V off, where 0.25 was allowed and predicting no change gives 0.44. That supports a large change's direction, and not its size. The other quantities are unchecked. Measured with Dy alone, in other stacks: about −0.25 V from a 1 nm cap, of which an unknown share reached the interface (Van Elshocht et al., Journal of Vacuum Science and Technology B 27, 209, 2009). Measured with Sr alone, in other stacks: the most negative of five caps of unknown dose (Kirsch et al., Applied Physics Letters, 2008), whose shifts were 0.25 to 0.6 V in size (Sivasubramani et al., VLSI Symposium 2007).", "limits": "There is no silicon channel, gate metal or fixed charge, and the layer was put at the interface by hand. The potentials have no explicit long-range electrostatics. PET-MAD's energies favour large dipoles more than r²SCAN's do, so it probably exaggerates differences between layers. The slab's free faces can set its gap. The melt's height is fixed by an assumed volume for each oxide, which the added thickness mostly repeats.", "note": "This is one small glass. Its step scatters from glass to glass by 0.6 to 1.2 V, depending on the layer, so only the mean of many is a prediction. A state's shares are as our DFT code divides it among the atoms, and another division would give other shares.", "caution": "Some of these results are doubtful; see the notes after them.", "zero_of_the_shifts": "The blank only adds HfO₂ to HfO₂, which should shift nothing, yet its vacuum step lies 0.26 ± 0.05 V from that of the stack with no layer, for an unknown cause. So the zero of these shifts is unsure by about that much, and those from the blank were mostly more negative than the measured ones.", "threshold_shift_of_all_cells_V": {"mean": -0.654, "standard_error": 0.077, "cells": 128, "mean_from_the_stack_with_no_layer": -0.39}, "r2SCAN": {"vacuum_step_hafnia_less_silica_eV": -0.788, "slab_gap_eV": 4.258, "highest_filled_state_shares": {"O": 0.94, "Si": 0.03, "Hf": 0.01, "Dy": 0.01, "Sr": 0.02}, "lowest_empty_state_shares": {"O": 0.39, "Si": 0.0, "Hf": 0.61, "Dy": 0.0, "Sr": 0.0}, "threshold_shift_V": -0.907, "largest_force_left_eV_per_angstrom": 0.055, "dopants": {"Dy": {"effective_coordination_number": 5.04, "oxygen_bond_angstrom": 2.256, "share_of_its_oxygens_on_Si": 0.46, "share_of_its_oxygens_on_Hf": 0.54}, "Sr": {"effective_coordination_number": 4.97, "oxygen_bond_angstrom": 2.517, "share_of_its_oxygens_on_Si": 0.75, "share_of_its_oxygens_on_Hf": 0.25}}, "Si_O_Si_bridges": 42, "oxygens_on_one_Si": 12, "O_O_bonds": 0}, "structure_from_the_learned_potentials": {"cell_angstrom": [10.5, 10.5, 29.0], "elements": "O O O O O Si Si O O O O O O O Si O O Si O O O Si Si Si Si O O Si O O O Si O Si O O O O O O O Si O O O Si O Si O O Si Si O O Si O Si O O Si Si O O O Si O Si O O Si O Si O O O O Hf Hf O Hf Hf O O O O O O O O Hf O O Hf Hf O Hf O Hf Hf O O O Hf O Hf Hf O Hf O Hf O O O O Hf O Hf Hf O Hf O Hf O Hf O O O O O O O O O O O O O O O Hf Hf Hf O O Dy Sr Dy O O Sr O Dy O O Dy O O O O Dy O Dy O", "tags": "0001000011000001111000010111010011111001001001101011111011010011100111102112122122111112222121222111112112221121221212221112111222121122212121121111111111111111111", "positions_angstrom": [[8.595, 2.858, 5.201], [7.49, 2.323, 7.512], [4.572, 2.184, 7.796], [3.071, 9.346, 12.752], [8.938, 7.068, 8.453], [7.246, 3.088, 6.102], [4.482, 1.883, 6.207], [7.182, 4.684, 6.385], [6.327, 1.714, 12.857], [4.339, 0.048, 9.672], [0.291, 10.341, 7.866], [3.583, 8.041, 5.749], [9.866, 8.601, 6.16], [5.073, 6.066, 6.314], [10.054, 2.414, 5.804], [9.729, 3.972, 11.781], [5.557, 8.561, 12.663], [4.468, 1.619, 9.334], [0.205, 3.442, 14.009], [5.875, 2.416, 5.522], [7.478, 7.368, 6.351], [3.532, 6.531, 6.353], [8.811, 2.454, 8.434], [4.045, 8.184, 12.176], [6.568, 6.095, 6.888], [8.636, 3.672, 9.416], [3.092, 2.218, 9.971], [3.698, 6.042, 14.292], [2.935, 6.519, 7.874], [3.041, 4.768, 10.109], [10.207, 0.818, 5.466], [3.209, 9.513, 6.337], [0.439, 7.776, 11.869], [7.097, 8.066, 12.314], [1.866, 9.118, 10.073], [3.312, 9.274, 15.408], [9.025, 1.136, 9.377], [2.65, 5.409, 5.54], [6.499, 6.269, 8.509], [5.77, 2.118, 10.164], [4.184, 0.282, 5.962], [2.167, 3.931, 6.081], [1.151, 6.482, 9.563], [8.343, 9.506, 7.978], [10.048, 2.59, 7.414], [7.702, 6.816, 9.548], [4.408, 3.398, 11.921], [9.527, 10.202, 8.876], [7.046, 3.855, 11.628], [0.786, 3.398, 5.377], [0.234, 2.861, 12.496], [3.058, 3.423, 11.039], [9.944, 9.09, 10.018], [4.083, 8.138, 10.531], [0.744, 7.945, 10.284], [2.064, 4.099, 7.715], [3.38, 9.25, 9.539], [7.964, 9.38, 12.83], [1.741, 9.798, 5.742], [8.418, 4.258, 10.887], [8.673, 8.107, 7.184], [3.147, 9.31, 7.939], [8.394, 5.824, 10.61], [6.233, 9.743, 16.229], [2.861, 10.215, 14.16], [3.262, 2.797, 5.676], [2.335, 5.307, 8.786], [7.176, 7.924, 10.639], [5.153, 1.016, 18.041], [5.883, 2.694, 11.699], [7.414, 6.752, 13.206], [0.245, 10.005, 6.276], [4.082, 2.723, 23.732], [2.598, 2.422, 19.602], [5.064, 4.507, 18.018], [1.64, 2.722, 23.793], [9.293, 0.742, 19.723], [2.789, 4.472, 23.367], [9.29, 7.971, 21.778], [4.748, 8.374, 16.343], [0.201, 6.221, 22.268], [9.33, 9.727, 23.728], [5.219, 6.181, 20.129], [0.83, 2.222, 16.33], [10.487, 6.261, 20.15], [5.63, 8.079, 18.336], [3.321, 7.64, 17.566], [9.33, 2.726, 23.731], [6.888, 2.724, 23.785], [2.788, 0.971, 23.366], [6.569, 0.974, 21.967], [8.029, 9.618, 19.917], [8.035, 4.473, 23.36], [3.699, 4.332, 19.559], [1.64, 9.72, 23.791], [0.203, 2.723, 22.262], [9.292, 0.98, 21.775], [8.921, 7.398, 16.292], [1.014, 2.69, 18.278], [2.432, 4.139, 17.834], [10.16, 4.208, 17.876], [0.074, 0.826, 18.219], [2.789, 7.97, 23.368], [5.378, 9.845, 20.126], [6.696, 9.941, 18.399], [5.451, 6.224, 22.258], [6.565, 4.474, 21.968], [8.036, 7.973, 23.36], [9.753, 8.549, 14.946], [6.309, 2.784, 18.028], [4.042, 0.974, 21.781], [6.967, 6.625, 16.62], [6.889, 6.224, 23.784], [4.082, 9.726, 23.738], [9.452, 8.071, 19.505], [4.04, 7.978, 21.781], [3.861, 7.945, 19.574], [8.039, 0.974, 23.358], [1.317, 0.973, 21.977], [0.204, 9.721, 22.262], [7.048, 3.363, 16.22], [9.283, 4.709, 19.657], [10.201, 2.76, 20.051], [5.451, 2.723, 22.259], [7.725, 1.324, 18.504], [10.377, 1.353, 12.194], [10.37, 7.272, 17.669], [1.315, 4.474, 21.981], [1.642, 6.221, 23.799], [4.085, 6.224, 23.735], [0.047, 9.647, 20.179], [6.89, 9.724, 23.786], [2.747, 6.171, 19.56], [2.896, 9.689, 19.44], [9.287, 4.479, 21.776], [4.038, 4.478, 21.778], [9.33, 6.223, 23.74], [8.099, 6.533, 19.43], [1.317, 7.968, 21.979], [3.941, 0.846, 19.692], [5.451, 9.724, 22.262], [6.417, 6.022, 18.524], [7.465, 4.181, 18.967], [6.567, 7.975, 21.969], [6.622, 5.366, 14.822], [2.692, 3.048, 14.862], [9.35, 3.295, 15.803], [3.544, 6.743, 12.797], [4.884, 6.943, 15.012], [0.06, 5.993, 13.451], [5.182, 2.764, 20.053], [6.917, 0.322, 14.322], [1.226, 10.394, 14.305], [8.499, 8.958, 17.618], [1.77, 6.164, 17.48], [9.035, 5.526, 15.326], [1.769, 3.344, 12.017], [4.513, 4.646, 14.323], [2.263, 5.905, 15.058], [10.392, 0.045, 16.118], [8.796, 1.081, 15.158], [10.198, 9.745, 12.762], [3.697, 1.058, 14.199]]}, "structure_after_r2SCAN": {"cell_angstrom": [10.5, 10.5, 29.0], "elements": "O O O O O Si Si O O O O O O O Si O O Si O O O Si Si Si Si O O Si O O O Si O Si O O O O O O O Si O O O Si O Si O O Si Si O O Si O Si O O Si Si O O O Si O Si O O Si O Si O O O O Hf Hf O Hf Hf O O O O O O O O Hf O O Hf Hf O Hf O Hf Hf O O O Hf O Hf Hf O Hf O Hf O O O O Hf O Hf Hf O Hf O Hf O Hf O O O O O O O O O O O O O O O Hf Hf Hf O O Dy Sr Dy O O Sr O Dy O O Dy O O O O Dy O Dy O", "tags": "0001000011000001111000010111010011111001001001101011111011010011100111102112122122111112222121222111112112221121221212221112111222121122212121121111111111111111111", "positions_angstrom": [[8.595, 2.858, 5.201], [7.49, 2.323, 7.512], [4.572, 2.184, 7.796], [3.184, 9.228, 12.514], [8.938, 7.068, 8.453], [7.246, 3.088, 6.102], [4.482, 1.883, 6.207], [7.182, 4.684, 6.385], [6.455, 1.705, 12.77], [4.415, 0.007, 9.655], [0.291, 10.341, 7.866], [3.583, 8.041, 5.749], [9.866, 8.601, 6.16], [5.073, 6.066, 6.314], [10.054, 2.414, 5.804], [9.811, 3.942, 11.713], [5.672, 8.533, 12.552], [4.544, 1.58, 9.317], [0.436, 3.316, 13.846], [5.875, 2.416, 5.522], [7.478, 7.368, 6.351], [3.532, 6.531, 6.353], [8.811, 2.454, 8.434], [4.208, 8.089, 12.014], [6.568, 6.095, 6.888], [8.646, 3.691, 9.386], [3.167, 2.175, 9.945], [3.996, 5.942, 14.123], [2.935, 6.519, 7.874], [3.169, 4.777, 10.031], [10.207, 0.818, 5.466], [3.209, 9.513, 6.337], [0.497, 7.688, 11.774], [7.221, 8.091, 12.227], [1.943, 9.022, 10.044], [3.558, 9.377, 15.133], [9.012, 1.131, 9.37], [2.65, 5.409, 5.54], [6.499, 6.269, 8.509], [5.857, 2.102, 10.114], [4.184, 0.282, 5.962], [2.167, 3.931, 6.081], [1.141, 6.395, 9.515], [8.343, 9.506, 7.978], [10.048, 2.59, 7.414], [7.716, 6.801, 9.529], [4.507, 3.406, 11.836], [9.527, 10.202, 8.876], [7.12, 3.881, 11.628], [0.786, 3.398, 5.377], [0.366, 2.8, 12.322], [3.174, 3.428, 10.942], [10.007, 9.082, 9.991], [4.215, 8.04, 10.374], [0.787, 7.89, 10.211], [2.064, 4.099, 7.715], [3.456, 9.207, 9.509], [8.094, 9.403, 12.698], [1.741, 9.798, 5.742], [8.484, 4.27, 10.864], [8.673, 8.107, 7.184], [3.147, 9.31, 7.939], [8.438, 5.83, 10.584], [6.535, 9.627, 15.923], [3.032, 10.214, 13.835], [3.262, 2.797, 5.676], [2.335, 5.307, 8.786], [7.246, 7.957, 10.563], [5.535, 0.889, 17.665], [5.974, 2.692, 11.645], [7.575, 6.781, 13.092], [0.245, 10.005, 6.276], [4.538, 2.59, 23.351], [3.037, 2.294, 19.283], [5.492, 4.386, 17.655], [2.096, 2.589, 23.411], [9.687, 0.603, 19.366], [3.246, 4.338, 22.986], [9.746, 7.838, 21.397], [4.933, 8.38, 16.055], [0.657, 6.088, 21.887], [9.787, 9.593, 23.347], [5.636, 6.056, 19.765], [1.18, 2.077, 16.054], [10.939, 6.136, 19.737], [5.946, 7.945, 17.954], [3.534, 7.606, 17.267], [9.786, 2.592, 23.349], [7.345, 2.59, 23.404], [3.245, 0.838, 22.984], [7.026, 0.841, 21.586], [8.429, 9.482, 19.55], [8.492, 4.34, 22.978], [4.14, 4.19, 19.197], [2.096, 9.586, 23.41], [0.659, 2.59, 21.881], [9.748, 0.846, 21.393], [9.255, 7.28, 15.921], [1.436, 2.564, 17.969], [2.872, 3.977, 17.48], [10.651, 4.15, 17.55], [0.511, 0.688, 17.932], [3.245, 7.837, 22.987], [5.807, 9.728, 19.753], [7.079, 9.802, 18.038], [5.907, 6.09, 21.877], [7.021, 4.341, 21.587], [8.492, 7.839, 22.979], [10.064, 8.468, 14.605], [6.701, 2.643, 17.68], [4.498, 0.841, 21.399], [7.368, 6.467, 16.308], [7.345, 6.091, 23.402], [4.538, 9.593, 23.356], [9.844, 7.945, 19.134], [4.497, 7.844, 21.4], [4.246, 7.803, 19.228], [8.495, 0.841, 22.976], [1.774, 0.839, 21.595], [0.661, 9.588, 21.88], [7.374, 3.171, 15.832], [9.698, 4.598, 19.305], [10.615, 2.642, 19.686], [5.908, 2.59, 21.878], [8.123, 1.189, 18.132], [10.535, 1.312, 11.944], [10.703, 7.167, 17.29], [1.772, 4.341, 21.6], [2.098, 6.088, 23.417], [4.541, 6.09, 23.353], [0.449, 9.497, 19.803], [7.346, 9.591, 23.405], [3.177, 6.004, 19.225], [3.305, 9.571, 19.133], [9.743, 4.346, 21.394], [4.494, 4.344, 21.397], [9.787, 6.089, 23.358], [8.497, 6.395, 19.126], [1.774, 7.834, 21.598], [4.352, 0.709, 19.336], [5.907, 9.591, 21.881], [6.834, 5.891, 18.173], [7.931, 4.056, 18.505], [7.023, 7.841, 21.588], [6.933, 5.239, 14.545], [2.955, 3.005, 14.643], [9.681, 3.194, 15.601], [3.751, 6.636, 12.637], [5.136, 6.879, 14.84], [0.532, 5.853, 13.252], [5.645, 2.639, 19.673], [7.233, 0.36, 14.192], [1.414, 10.351, 14.017], [8.868, 8.866, 17.245], [2.07, 5.999, 17.261], [9.394, 5.404, 15.019], [1.852, 3.421, 11.857], [4.831, 4.568, 14.136], [2.564, 5.773, 14.879], [10.726, -0.096, 15.871], [9.159, 0.983, 14.923], [10.339, 9.682, 12.586], [3.802, 1.079, 13.724]]}, "notes_on_the_results": {"known_limit": "Where our DFT code holds a lanthanide's 4f shell in the core, it uses pslibrary's PAW files with an added f projector. That projector was set by agreement with VASP, so a repeat in VASP isn't wholly independent. "}, "run_times": ["melt and quench of 2 cells with the learned potential PET-MAD, 64 runs (163 atoms): 3,008 to 5,317 s each on 4 vCPUs (AMD EPYC, Intel Xeon).", "r²SCAN relaxation in our DFT code, 128 runs (163 atoms): 132 to 800 s each on 16 vCPUs (AMD EPYC, Intel Xeon).", "HSE06 single point in our DFT code, 4 runs (163 atoms): 485 to 1,202 s each on 16 vCPUs (AMD EPYC, Intel Xeon)."]}